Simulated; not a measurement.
{"formula": "Zr3Rh2Cu", "space_group": "P4/mmm", "property": "relaxed structure and formation energy", "method": {"name": "r²SCAN", "program": "dft", "known_error": "On alloys and other crystals with few anions or none in our tests, it missed measured formation enthalpies by 0.05 eV per atom and volumes by 1.5% on average. Its competing phases and elements may have used any of our builds. Put on one zero, their energies agreed within 0.13 meV per atom in nine of ten, but about one magnetic run in fifty ended in another state."}, "notes": ["A learned potential took the relaxation's first steps, and DFT finished it. No distortion of lower symmetry was looked for, except any that an order of spins or orbitals brings, so the crystal may be unstable against one.", "The hull is built from a list of measured and predicted phases of these elements, in the same method. Most of those were relaxed by a learned potential and then loosely by DFT, which in a few left the potential's cell as it was.", "In our tests the cohesive energies of 22 transition metals missed by 0.4 eV per atom on average, and a compound carries its elements' errors in proportion.", "The states at the Fermi level are averaged over about 0.1 eV.", "A label such as Zr1 counts that element's sites, in the structure's order.", "The formation energy is relative to ω-Zr (lower in r²SCAN than its usual form), fcc Rh and fcc Cu.", "Our list of phases has no other structure of this formula, so none was compared."], "structure": {"cell": {"a": 3.304, "c": 9.629}, "sites": [["Zr", "1a", 0, 0, 0], ["Zr", "2g", 0, 0, 0.3339], ["Rh", "2h", 0.5, 0.5, 0.1663], ["Cu", "1d", 0.5, 0.5, 0.5]], "relaxed_in": "r²SCAN", "before_relaxation": {"source": "a calculated one from the Alexandria database", "space_group": "P4/mmm", "cell": {"a": 3.327, "c": 9.7}, "sites": [["Zr", "1a", 0, 0, 0], ["Zr", "2g", 0, 0, 0.3341], ["Rh", "2h", 0.5, 0.5, 0.1674], ["Cu", "1d", 0.5, 0.5, 0.5]]}}, "values": {"formation_energy_eV_per_atom": -0.582, "energy_above_hull_meV_per_atom": 63, "cohesive_energy_eV_per_atom": 5.89, "band_gap_eV": 0.0, "states_at_fermi_level_per_eV_per_atom": 0.76, "unenhanced_sommerfeld_coefficient_mJ_per_K2_per_mol_of_atoms": 1.79, "density_g_per_cm3": 8.58, "volume_Å3_per_atom": 17.52, "magnetic_order": "none", "dimensions_of_bonding": 3, "is_polar": false, "nearest_neighbours_Å": {"Zr–Cu": 2.83, "Zr–Rh": 2.83}, "neighbours": {"Zr1": "8 Rh at 2.83 Å and 6 Zr (2 at 3.22 and 4 at 3.30 Å)", "Zr2": "4 Cu at 2.83 Å, 4 Rh at 2.84 Å and 6 Zr (1 at 3.20, 1 at 3.22 and 4 at 3.30 Å)", "Rh": "8 Zr (4 at 2.83 and 4 at 2.84 Å), 5 Rh (1 at 3.20 and 4 at 3.30 Å) and 1 Cu at 3.21 Å", "Cu": "8 Zr at 2.83 Å, 2 Rh at 3.21 Å and 4 Cu at 3.30 Å"}, "lowest_mixture_of_other_formulas": [{"formula": "Zr2RhCu", "space_group": "P2_1/m", "share_of_atoms": 0.667, "formation_energy_eV_per_atom": -0.532, "structure_is_from": "Alexandria"}, {"formula": "ZrRh", "space_group": "Pnma", "share_of_atoms": 0.333, "formation_energy_eV_per_atom": -0.871, "structure_is_from": "the Materials Project"}], "energy_above_that_mixture_meV_per_atom": 63}, "notes_on_the_results": {"notes": ["No lower state came from starting with parallel or opposed spins."]}, "run_times": {"relaxation_and_ground_state": ["The learned potential PET-MAD, first guess at the structure, which DFT may not use (6 atoms): 10 s on 4 vCPUs (AMD EPYC).", "r²SCAN single point, 12 runs: from 11 s (6 atoms, 288 k-points, light settings) to 24 s (6 atoms, 288 k-points, spin-polarised, light settings) on 4 vCPUs (Intel Xeon), summing to 3.3 min.", "r²SCAN relaxation (6 atoms, 384 k-points, 5 steps): 17 s on 4 vCPUs (Intel Xeon).", "r²SCAN relaxation (6 atoms, 864 k-points, 5 steps): 10 s on 16 vCPUs (AMD EPYC).", "r²SCAN single point with band energies (6 atoms, 432 k-points, bands at 205 k-points): 25 s on 4 vCPUs (Intel Xeon).", "Together these used 19 vCPU-minutes."]}}